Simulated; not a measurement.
{"formula": "CaLaPdPt", "space_group": "F-43m", "property": "plasma frequency and Fermi velocity", "method": {"name": "r²SCAN", "program": "The DFT code and BoltzTraP2 26.3.1", "known_error": "In our tests on 28 metals, its plasma frequencies missed the measured ones by 13% in the median and were mostly too high, most of all in the magnets Fe and FeSn, at 1.7 and 2.6 times the measured."}, "notes": ["BoltzTraP2 interpolated the bands from 84 irreducible k-points. The sums over the Fermi surface are at 300 K, without spin–orbit coupling. The plasma frequency is Drude's, unscreened. All electrons are taken to have one mean free path λ, which isn't calculated. Correlations that make electrons heavier are left out."], "structure": {"cell": {"a": 7.155}, "sites": [["Ca", "4a", 0, 0, 0], ["La", "4b", 0.5, 0.5, 0.5], ["Pd", "4c", 0.25, 0.25, 0.25], ["Pt", "4d", 0.75, 0.75, 0.75]], "relaxed_in": "r²SCAN", "starting_structure": "a calculated one from the Alexandria database"}, "values": {"plasma_frequency_eV": 5.04, "rms_fermi_velocity_1e5_m_per_s": 6.45, "resistivity_times_mean_free_path_1e-16_ohm_m2": 12.7}, "ground_state": {"method": "r²SCAN", "program": "dft", "energy_above_hull_meV_per_atom": 45, "magnetic_order": "none"}, "notes_on_the_results": {"notes": ["On their own k-mesh, these sums have 0.53 states per eV and atom at the Fermi level."]}, "run_times": {"this_property": ["r²SCAN single point with band energies, 3 runs (4 atoms, 8×8×8 k-mesh): from 11 s (bands at 35 k-points) to 29 s (bands at 320 k-points) on 4 vCPUs (Intel Xeon), summing to 58 s.", "BoltzTraP2, band interpolation and Boltzmann transport, 2 runs (4 atoms, 2 bands): 5 s (84 irreducible k-points) and 6 s (35 irreducible k-points) on 4 vCPUs (AMD EPYC).", "Together these used 4.6 vCPU-minutes."]}}